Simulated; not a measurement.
{"material": "amorphous SiO₂/largely crystalline HfO₂ with an oxide layer of 75% Ac and 25% Y", "family": "dipole layers between amorphous silica and largely crystalline hafnia", "design": {"dopant": "Y", "codopant": "Ac", "share": 75}, "added_cations_1e14_per_cm2": {"Ac": 5.44, "Y": 1.81}, "method": "Learned potentials made this structure. NEP89 quenched the two films, and PET-MAD relaxed them, and then, with every mass set to 25 u, melted the middle of the stack at 5000 K, held it at 3200 K for 4.5 ps, cooled it to 1400 K in 9 ps and then to 100 K, and relaxed it. r²SCAN at 500 eV (PAW, Γ point, dipole correction) then relaxed it for up to 12 steps, towards 0.12 eV/Å. Atoms tagged 0 stayed where the potentials put them, and those tagged 2 moved as one body. The undoped stacks' and crystalline oxides' values were calculated beforehand in the DFT code, with the same PAW files. A threshold shift is the vacuum step of a blank, which is the same stack with a layer of HfO₂, less this stack's.", "check_against_measurements": "This method missed its check: for six elements, differences between mean shifts were 0.32 V off, where 0.25 was allowed and predicting no change gives 0.44. That supports a large change's direction, and not its size. The other quantities are unchecked. No measured shift was compared for Ac. Measured with Y alone, in other stacks: −0.14 V for 0.1 nm of its oxide, and −0.22 V for 0.7 nm (Zheng et al., IEEE Transactions on Electron Devices, 2022).", "limits": "There is no silicon channel, gate metal or fixed charge, and the layer was put at the interface by hand. The potentials have no explicit long-range electrostatics. PET-MAD's energies favour large dipoles more than r²SCAN's do, so it probably exaggerates differences between layers. The slab's free faces can set its gap. The melt's height is fixed by an assumed volume for each oxide, which the added thickness mostly repeats.", "note": "This is one small glass. Its step scatters from glass to glass by 0.6 to 1.2 V, depending on the layer, so only the mean of many is a prediction. A state's shares are as the DFT code divides it among the atoms, and another division would give other shares.", "zero_of_the_shifts": "The blank only adds HfO₂ to HfO₂, which should shift nothing, yet its vacuum step lies 0.26 ± 0.05 V from that of the stack with no layer, for an unknown cause. So the zero of these shifts is unsure by about that much, and those from the blank were mostly more negative than the measured ones.", "threshold_shift_of_all_cells_V": {"mean": -0.555, "standard_error": 0.07, "cells": 128, "mean_from_the_stack_with_no_layer": -0.291}, "r2SCAN": {"vacuum_step_hafnia_less_silica_eV": -0.927, "slab_gap_eV": 4.262, "highest_filled_state_shares": {"O": 0.94, "Si": 0.01, "Hf": 0.02, "Ac": 0.03, "Y": 0.0}, "lowest_empty_state_shares": {"O": 0.47, "Si": 0.0, "Hf": 0.48, "Ac": 0.04, "Y": 0.0}, "threshold_shift_V": -0.34, "largest_force_left_eV_per_angstrom": 0.622, "dopants": {"Ac": {"effective_coordination_number": 6.18, "oxygen_bond_angstrom": 2.597, "share_of_its_oxygens_on_Si": 0.4, "share_of_its_oxygens_on_Hf": 0.67}, "Y": {"effective_coordination_number": 5.23, "oxygen_bond_angstrom": 2.26, "share_of_its_oxygens_on_Si": 0.58, "share_of_its_oxygens_on_Hf": 0.25}}, "Si_O_Si_bridges": 42, "oxygens_on_one_Si": 12, "O_O_bonds": 0}, "structure_from_the_learned_potentials": {"cell_angstrom": [10.5, 10.5, 30.0], "elements": "O O Si O O O O O O Si Si O Si Si Si O O O Si O O O Si O O O Si Si O O Si O O O Si O Si O O Si O O O O O Si O Si O Si Si O O Si Si Si O O O O O Si O O O O Si Si O O O O Hf O O Hf Hf O O Hf O O O Hf O O O O O O O O O Hf O O O Hf Hf O O Hf O Hf O O Hf O Hf O Hf O O O Hf O Hf Hf O O O O O Hf Hf O Hf Hf Hf Hf O O O O O O Hf O O O O Hf O O Ac O Ac O O O O O Ac Ac Y O O Ac O O Y Ac O O", "tags": "01111011100000101111101111100001011011100010001001100011011011101101010121122121111122211211222211222111122221212111122222112112111111221122222211111111111111111111", "positions_angstrom": [[4.499, 5.243, 8.181], [1.991, 2.533, 9.892], [6.202, 7.797, 17.355], [7.78, 5.398, 11.404], [5.06, 9.812, 11.943], [5.368, 9.921, 8.011], [7.767, 7.661, 16.882], [8.934, 0.999, 11.266], [1.058, 7.066, 10.62], [0.792, 3.009, 8.832], [7.914, 2.068, 6.557], [8.447, 5.785, 8.69], [2.76, 0.124, 5.817], [0.438, 2.083, 6.047], [10.155, 7.694, 11.206], [2.792, 8.955, 5.403], [2.154, 6.325, 12.933], [10.25, 9.302, 11.277], [2.468, 6.923, 11.422], [8.803, 7.486, 10.382], [10.099, 7.113, 12.746], [0.823, 3.657, 5.662], [3.552, 9.749, 11.332], [5.759, 1.324, 10.002], [7.686, 9.347, 12.231], [7.609, 3.0, 10.122], [2.34, 2.196, 11.442], [3.788, 9.513, 8.204], [1.086, 4.467, 8.113], [6.609, 2.054, 5.552], [2.963, 7.455, 6.234], [6.153, 6.583, 9.785], [4.731, 3.863, 5.927], [3.604, 2.841, 12.09], [4.882, 5.552, 9.714], [4.02, 1.155, 5.398], [0.659, 6.285, 13.672], [9.108, 3.311, 12.353], [3.465, 9.624, 9.763], [8.201, 5.135, 7.234], [9.337, 1.757, 5.804], [6.716, 5.608, 6.665], [0.994, 2.385, 12.429], [8.079, 3.522, 7.261], [2.84, 0.066, 7.436], [6.01, 0.874, 8.427], [5.273, 4.119, 10.35], [5.057, 2.26, 6.085], [9.622, 5.495, 6.463], [8.939, 2.577, 10.897], [6.122, 2.782, 10.719], [3.342, 8.028, 7.711], [1.396, 0.926, 5.357], [5.08, 5.308, 6.652], [10.382, 3.253, 13.347], [7.759, 6.266, 10.082], [7.493, 1.018, 7.748], [9.767, 10.243, 13.586], [5.2, 3.922, 14.976], [1.676, 6.366, 6.251], [2.944, 8.391, 11.959], [6.233, 8.956, 12.856], [10.043, 3.037, 9.828], [4.261, 6.503, 5.854], [2.613, 0.522, 11.805], [2.506, 5.541, 18.672], [0.707, 5.04, 6.6], [9.116, 10.137, 12.113], [0.707, 1.94, 7.629], [3.61, 6.168, 10.573], [5.08, 1.998, 7.698], [6.283, 2.773, 12.333], [9.098, 4.731, 23.104], [5.638, 10.154, 21.031], [9.194, 6.082, 20.453], [3.847, 2.144, 24.21], [7.347, 2.145, 24.212], [5.127, 4.62, 20.378], [5.596, 6.093, 24.585], [0.664, 1.847, 20.661], [1.915, 10.237, 21.036], [7.319, 0.018, 18.62], [5.481, 6.571, 16.508], [1.589, 6.326, 16.993], [0.343, 8.867, 22.828], [9.099, 3.289, 24.634], [3.846, 8.867, 22.825], [2.487, 2.748, 17.812], [7.482, 5.039, 18.242], [3.85, 6.145, 22.626], [10.354, 5.888, 18.058], [2.674, 5.209, 15.818], [7.341, 8.866, 22.827], [9.091, 9.979, 23.111], [7.344, 6.147, 22.626], [9.092, 0.845, 24.584], [2.55, 8.0, 16.933], [0.271, 9.206, 20.064], [5.594, 9.983, 23.114], [7.351, 3.616, 22.818], [2.096, 3.286, 24.628], [0.611, 5.574, 20.061], [2.258, 4.798, 20.996], [6.477, 4.68, 16.391], [2.649, 2.201, 14.9], [0.347, 6.147, 22.625], [5.599, 4.733, 23.103], [5.595, 0.848, 24.591], [0.343, 7.39, 24.214], [7.795, 2.405, 20.145], [3.845, 7.391, 24.214], [3.654, 9.574, 19.23], [9.09, 8.535, 24.639], [2.567, 2.198, 20.503], [3.508, 3.424, 16.2], [9.731, 8.469, 18.559], [7.407, 0.514, 20.481], [0.345, 2.144, 24.208], [2.094, 6.091, 24.581], [3.849, 3.615, 22.816], [2.095, 0.844, 24.581], [0.342, 0.896, 22.625], [4.828, 4.066, 17.799], [6.429, 3.52, 19.218], [7.341, 7.391, 24.215], [7.074, 2.684, 17.291], [3.383, 3.77, 19.437], [2.094, 9.978, 23.109], [6.491, 0.648, 16.97], [8.504, 6.757, 18.743], [1.391, 7.525, 20.183], [0.132, 3.509, 19.792], [0.34, 0.625, 19.13], [9.125, 10.034, 20.99], [3.852, 0.896, 22.627], [2.094, 8.534, 24.637], [3.876, 0.55, 20.504], [2.965, 9.915, 14.692], [7.342, 0.897, 22.628], [0.347, 3.616, 22.814], [5.592, 8.538, 24.643], [2.098, 4.73, 23.103], [9.095, 6.093, 24.583], [5.597, 3.291, 24.629], [2.828, 0.006, 17.143], [0.62, 6.973, 15.134], [3.982, 7.789, 14.795], [0.537, 0.212, 16.217], [6.337, 7.476, 18.956], [7.729, 4.961, 14.948], [10.228, 2.435, 14.708], [8.183, 0.525, 16.024], [9.756, 2.12, 17.082], [4.779, 1.447, 13.769], [6.694, 4.922, 13.106], [5.877, 7.37, 13.01], [5.99, 9.664, 14.285], [3.93, 7.207, 20.168], [4.743, 1.418, 16.309], [5.48, 9.186, 16.917], [1.247, 0.692, 14.126], [9.389, 9.0, 15.734], [0.316, 4.736, 13.708], [4.97, 1.986, 19.524]]}, "structure_after_r2SCAN": {"cell_angstrom": [10.5, 10.5, 30.0], "elements": "O O Si O O O O O O Si Si O Si Si Si O O O Si O O O Si O O O Si Si O O Si O O O Si O Si O O Si O O O O O Si O Si O Si Si O O Si Si Si O O O O O Si O O O O Si Si O O O O Hf O O Hf Hf O O Hf O O O Hf O O O O O O O O O Hf O O O Hf Hf O O Hf O Hf O O Hf O Hf O Hf O O O Hf O Hf Hf O O O O O Hf Hf O Hf Hf Hf Hf O O O O O O Hf O O O O Hf O O Ac O Ac O O O O O Ac Ac Y O O Ac O O Y Ac O O", "tags": "01111011100000101111101111100001011011100010001001100011011011101101010121122121111122211211222211222111122221212111122222112112111111221122222211111111111111111111", "positions_angstrom": [[4.499, 5.243, 8.181], [1.987, 2.518, 9.864], [6.48, 8.062, 17.431], [7.875, 5.359, 11.375], [5.053, 9.785, 11.93], [5.368, 9.921, 8.011], [8.095, 8.005, 17.139], [8.838, 0.974, 10.887], [1.045, 7.049, 10.547], [0.792, 3.009, 8.832], [7.914, 2.068, 6.557], [8.447, 5.785, 8.69], [2.76, 0.124, 5.817], [0.438, 2.083, 6.047], [10.157, 7.729, 11.103], [2.792, 8.955, 5.403], [2.091, 6.29, 12.873], [10.27, 9.334, 11.04], [2.435, 6.913, 11.388], [8.774, 7.506, 10.339], [10.102, 7.276, 12.692], [0.823, 3.657, 5.662], [3.53, 9.729, 11.331], [5.743, 1.316, 9.993], [7.736, 9.348, 12.082], [7.532, 3.055, 10.041], [2.387, 2.163, 11.4], [3.788, 9.513, 8.204], [1.086, 4.467, 8.113], [6.609, 2.054, 5.552], [2.963, 7.455, 6.234], [6.165, 6.572, 9.784], [4.731, 3.863, 5.927], [3.748, 2.7, 11.945], [4.878, 5.565, 9.716], [4.02, 1.155, 5.398], [0.592, 6.324, 13.604], [9.116, 3.129, 12.282], [3.474, 9.607, 9.76], [8.201, 5.135, 7.234], [9.337, 1.757, 5.804], [6.716, 5.608, 6.665], [1.096, 2.471, 12.392], [8.079, 3.522, 7.261], [2.84, 0.066, 7.436], [6.01, 0.874, 8.427], [5.254, 4.155, 10.39], [5.057, 2.26, 6.085], [9.622, 5.495, 6.463], [8.874, 2.59, 10.77], [6.077, 2.785, 10.719], [3.342, 8.028, 7.711], [1.396, 0.926, 5.357], [5.08, 5.308, 6.652], [10.395, 3.251, 13.257], [7.77, 6.25, 10.081], [7.493, 1.018, 7.748], [9.787, 10.48, 13.256], [5.259, 4.178, 14.859], [1.676, 6.366, 6.251], [2.916, 8.371, 11.947], [6.279, 8.868, 12.677], [10.012, 3.102, 9.764], [4.261, 6.503, 5.854], [2.566, 0.482, 11.77], [2.471, 5.687, 18.529], [0.707, 5.04, 6.6], [9.133, 10.208, 11.82], [0.707, 1.94, 7.629], [3.597, 6.187, 10.545], [5.08, 1.998, 7.698], [6.342, 2.757, 12.311], [9.469, 5.335, 23.085], [6.033, 10.681, 20.997], [9.4, 5.908, 20.65], [4.217, 2.748, 24.191], [7.717, 2.749, 24.193], [5.188, 4.906, 20.136], [5.966, 6.697, 24.566], [0.978, 1.972, 20.52], [2.247, 10.641, 21.063], [7.984, 0.705, 18.519], [5.77, 6.913, 16.474], [1.558, 6.54, 16.888], [0.713, 9.472, 22.809], [9.47, 3.893, 24.615], [4.217, 9.471, 22.806], [2.617, 2.883, 17.677], [7.54, 5.341, 18.169], [4.221, 6.749, 22.607], [10.407, 6.378, 18.18], [2.653, 5.364, 15.746], [7.711, 9.47, 22.808], [9.462, 10.584, 23.092], [7.715, 6.751, 22.607], [9.462, 1.449, 24.565], [2.676, 8.106, 16.854], [0.559, 9.451, 20.272], [5.965, 10.587, 23.096], [7.722, 4.221, 22.799], [2.466, 3.89, 24.609], [0.803, 5.753, 20.033], [2.553, 5.277, 20.955], [6.578, 4.916, 16.291], [2.722, 2.248, 14.808], [0.717, 6.751, 22.606], [5.97, 5.337, 23.084], [5.966, 1.452, 24.572], [0.714, 7.994, 24.196], [7.879, 2.934, 20.183], [4.216, 7.995, 24.195], [3.903, 9.925, 19.186], [9.461, 9.139, 24.62], [2.892, 2.508, 20.448], [3.574, 3.575, 16.037], [9.379, 8.65, 19.684], [7.794, 1.031, 20.449], [0.715, 2.748, 24.189], [2.465, 6.695, 24.562], [4.219, 4.219, 22.797], [2.465, 1.448, 24.562], [0.713, 1.5, 22.606], [4.865, 4.332, 17.598], [6.524, 3.831, 19.076], [7.712, 7.995, 24.196], [7.191, 3.014, 17.139], [3.454, 4.033, 19.215], [2.465, 10.582, 23.09], [6.504, 0.956, 17.108], [8.582, 6.931, 19.044], [1.607, 7.819, 20.02], [0.552, 3.687, 19.701], [0.791, 0.611, 18.979], [9.67, 10.985, 21.005], [4.223, 1.5, 22.608], [2.465, 9.138, 24.618], [4.219, 0.893, 20.419], [3.142, 9.988, 14.605], [7.713, 1.501, 22.609], [0.717, 4.22, 22.795], [5.962, 9.142, 24.624], [2.469, 5.334, 23.084], [9.466, 6.697, 24.564], [5.968, 3.895, 24.61], [2.834, 0.143, 17.104], [0.536, 7.015, 15.062], [4.075, 7.808, 14.774], [0.367, 0.042, 15.969], [6.433, 7.68, 19.024], [7.73, 5.358, 14.804], [10.319, 2.476, 14.648], [7.906, 0.686, 15.794], [9.716, 1.918, 16.994], [4.885, 1.386, 13.77], [6.642, 4.976, 13.024], [5.908, 7.292, 12.752], [6.216, 9.413, 14.196], [4.077, 7.41, 20.077], [4.821, 1.614, 16.252], [5.79, 9.488, 17.06], [1.284, 0.698, 14.079], [8.872, 9.078, 15.108], [0.139, 4.805, 13.526], [5.23, 2.146, 19.176]]}, "run_times": ["melt and quench of 2 cells with the learned potential PET-MAD, 64 runs (164 atoms): 2,298 to 8,428 s each on 4 vCPUs (AMD EPYC, Intel Xeon).", "r²SCAN relaxation, 128 runs (164 atoms): 363 to 3,059 s each on 16 vCPUs (AMD EPYC, Intel Xeon).", "HSE06 single point, 4 runs (164 atoms): 1,008 to 1,417 s each on 16 vCPUs (AMD EPYC, Intel Xeon)."]}